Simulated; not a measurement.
{"formula": "SrPdIrO6", "space_group": "P-31c", "property": "band gap", "method": {"name": "HSE06, without phonons or spin–orbit coupling", "program": "dft", "known_error": "In our one test on a magnet of a 4d or 5d metal HSE06's gap was about 2 eV wider than the measured one, and in 44 magnetic insulators of 3d metals it missed by 0.7 eV on average."}, "notes": ["HSE06's band edges were sought on its k-mesh, at points where the ground state's bands lie at or near their edges, and where its own levels pointed to a narrower gap. So a place that symmetry doesn't fix is usually taken from those bands, and is only rough.", "Spin–orbit coupling, which is left out, may change this gap.", "Coordinates of k are in the reciprocal axes of the conventional cell.", "The remaining notes are on the crystal's structure and ground state.", "The magnetic orders were compared without spin–orbit coupling, which is strong on Ir, and can change which is lowest.", "r²SCAN can choose the wrong magnetic order, or give one to a crystal that really has none."], "values": {"band_gap_eV": 1.88, "gap_type": "indirect", "valence_top_at": "M", "conduction_bottom_at": "Γ", "least_direct_gap_eV": 2.01, "least_direct_gap_at": "near k = (0.42, 0, 0.13)", "band_gap_with_spin_orbit_eV": null}, "structure": {"cell": {"a": 5.199, "c": 10.728}, "sites": [["Sr", "2b", 0, 0, 0], ["Pd", "2c", "1/3", "2/3", 0.25], ["Ir", "2d", "2/3", "1/3", 0.25], ["O", "12i", 0.0093, 0.3746, 0.6504]], "relaxed_in": "r²SCAN", "starting_structure": "a calculated one from the Alexandria database"}, "ground_state": {"method": "r²SCAN", "program": "dft", "energy_above_hull_meV_per_atom": 0, "band_gap_eV": 0.7, "band_gap_with_spin_orbit_eV": 0.69, "magnetic_order": "antiferromagnetic"}, "notes_on_the_results": {"notes": ["HSE06 with spin–orbit coupling isn't set up here for magnets. The change that the coupling makes in r²SCAN would leave a gap of 1.87 eV, but what it does to this partly filled shell there needn't hold in HSE06."]}, "run_times": {"this_property": ["HSE06 single point with band energies (18 atoms, 32 k-points, bands at 1 k-point, spin-polarised): 74 s on 16 vCPUs (AMD EPYC)."]}}